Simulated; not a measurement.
{"formula": "Cs2LiCuCl6", "space_group": "I4/mmm", "property": "relaxed structure and formation energy", "method": {"name": "r²SCAN+rVV10", "program": "dft"}, "notes": ["A learned potential took the relaxation's first steps, and DFT finished it. No distortion of lower symmetry was looked for, except any that an order of spins or orbitals brings, so the crystal may be unstable against one.", "The hull is built from a list of measured and predicted phases of these elements, in the same method. Most of those were relaxed by a learned potential and then loosely by DFT, which in a few left the potential's cell as it was.", "In our tests the cohesive energies of 22 transition metals missed by 0.4 eV per atom on average, and a compound carries its elements' errors in proportion.", "A label such as Cl1 counts that element's sites, in the structure's order.", "The formation energy is relative to bcc Cs, bcc Li, fcc Cu and Cl₂ molecules.", "Our list of phases has no other structure of this formula, so none was compared."], "caution": "Some of these results are doubtful; see the notes after them.", "structure": {"cell": {"a": 7.049, "c": 10.522}, "sites": [["Cs", "4d", 0, 0.5, 0.25], ["Li", "2a", 0, 0, 0], ["Cu", "2b", 0, 0, 0.5], ["Cl", "4e", 0, 0, 0.2144], ["Cl", "8h", 0.2802, 0.2802, 0]], "relaxed_in": "r²SCAN+rVV10", "before_relaxation": {"source": "a calculated one, made by putting other elements into a structure from the Materials Project or the Crystallography Open Database and relaxing it with the learned potential PET-OMat", "space_group": "I4/mmm", "cell": {"a": 7.37, "c": 11.001}, "sites": [["Cs", "4d", 0, 0.5, 0.25], ["Li", "2a", 0, 0, 0], ["Cu", "2b", 0, 0, 0.5], ["Cl", "4e", 0, 0, 0.2014], ["Cl", "8h", 0.2894, 0.2894, 0]]}}, "values": {"formation_energy_eV_per_atom": -1.645, "energy_above_hull_meV_per_atom": 24, "cohesive_energy_eV_per_atom": 3.16, "band_gap_eV": 0.67, "gap_is_direct": false, "least_direct_gap_eV": 0.78, "density_g_per_cm3": 3.49, "volume_Å3_per_atom": 26.14, "magnetic_order": "none", "dimensions_of_bonding": 3, "is_polar": false, "nearest_neighbours_Å": {"Cu–Cl": 2.19, "Li–Cl": 2.26, "Cs–Cl": 3.54}, "neighbours": {"Cs": "12 Cl (4 at 3.54 and 8 at 3.64 Å) [CsCl₁₂ cuboctahedron]", "Li": "6 Cl (2 at 2.26 and 4 at 2.79 Å, the nearest two 180° apart) [LiCl₆ octahedron, uneven bonds]", "Cu": "6 Cl (4 at 2.19 and 2 at 3.00 Å) [CuCl₄ square]", "Cl1": "1 Li at 2.26 Å, 1 Cu at 3.00 Å and 4 Cs at 3.54 Å", "Cl2": "1 Cu at 2.19 Å, 1 Li at 2.79 Å and 4 Cs at 3.64 Å"}, "lowest_mixture_of_other_formulas": [{"formula": "Cs2CuCl4", "space_group": "Cmce", "share_of_atoms": 0.467, "formation_energy_eV_per_atom": -1.732, "structure_is_by_analogy": true}, {"formula": "Cs2CuCl7", "space_group": "I4/mmm", "share_of_atoms": 0.333, "formation_energy_eV_per_atom": -1.306, "structure_is_by_analogy": true}, {"formula": "LiCl", "space_group": "Fm-3m", "share_of_atoms": 0.2, "formation_energy_eV_per_atom": -2.126, "structure_is_from": "the Materials Project"}], "energy_above_that_mixture_meV_per_atom": 24}, "notes_on_the_results": {"notes": ["With a gap as narrow as this crystal's, r²SCAN+rVV10 can put the wrong valley lowest, as it does in Ge.", "Through its 6 Cl, Li shares corners with 6 Cu. Through its 6 Cl, Cu shares corners with 6 Li. That count leaves out Cs.", "The Cs₂CuCl₄ in the mixture lies 13 meV per atom below a measured form, which is in space group Pnma (COD 4124510).", "No moments survive from a start with parallel spins.", "The band gap is indirect, from Γ to the zone-boundary point k = (0.5, 0.5, 0.5). The least direct gap lies at the zone-boundary point k = (0.5, 0.5, 0). Here k is in the reciprocal axes of the conventional cell.", "At its size, the gap in r²SCAN+rVV10 is typically 20 to 40% too narrow, by our tests, and can be under half the real one."], "on_the_method": {"known_error": "On compounds with a large volume per atom in our tests, it missed measured formation enthalpies by 0.06 eV per atom and volumes by 1.7% on average. Its competing phases and elements may have used any of our builds. Put on one zero, their energies agreed within 0.13 meV per atom in nine of ten, but about one magnetic run in fifty ended in another state."}}, "run_times": {"relaxation_and_ground_state": ["The learned potential PET-MAD, first guess at the structure, which DFT may not use (10 atoms): 17 s on 4 vCPUs (AMD EPYC).", "r²SCAN+rVV10 single point, 3 runs (10 atoms): from 8 s (6×6×6 k-mesh) to 16 s (75 k-points, spin-polarised) on 4 vCPUs (Intel Xeon), summing to 39 s.", "r²SCAN+rVV10 relaxation (10 atoms, 75 k-points, 5 steps): 19 s on 4 vCPUs (Intel Xeon).", "r²SCAN+rVV10 single point with band energies (10 atoms, 5×5×5 k-mesh, bands at 61 k-points): 7 s on 16 vCPUs (Intel Xeon).", "r²SCAN+rVV10 single point with band energies (10 atoms, 5×5×5 k-mesh, bands at 38 k-points): 19 s on 4 vCPUs (Intel Xeon).", "Together these used 8.1 vCPU-minutes."]}}